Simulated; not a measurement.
{"material": "Ag(111) on SiO₂(0001) (quartz structure)", "family": "metal films on oxides and halides", "design": {"metal": "Ag(111)", "substrate": "SiO2(0001)"}, "interface": "Ag(111) on SiO₂(0001) (quartz structure)", "metal_structure": "fcc", "model": "A clean film on a clean face, at 0 K. It is strained to a common cell with at least six of its atoms to a layer, and never to a smaller one or a multiple of that, even where the two lattices match, so it usually meets the face at many different sites. The work of adhesion is the work to part them, or twice the metal's surface energy if that is less. The contact angle follows from it by the Young–Dupré equation.", "method": "r²SCAN+rVV10 with PAW, in the DFT code. The learned potential PET-MAD searched for the face's reconstruction and the film's placing, and DFT relaxed the lowest that it found, with the ceramic's lower half held and the film's outer layers rigid. There is no dipole correction. Each material's crystal, the ceramic's surface energy and the metal's were calculated once beforehand, and aren't among this design's timed runs. The crystals are from the DFT code, and a surface energy whose method isn't given above is from the DFT code.", "check_against_measurements": {"summary": "The work of adhesion was compared with published wetting, mostly read at second hand (Harding 1970, Ogino 1973, Li 1992, Gladkikh 2015, and others). Nearly all is of liquid drops, whose works were divided by 0.78, the median ratio of the liquids' measured tensions to the calculated surface energies. On 46 pairs, changes were 0.73 J/m² off, against 0.84 for predicting none, but changes of substrate alone were no better than predicting none, and Fe, Co and Ni on silica came out about 1 J/m² too low. So the least change is supported only for a change of metal. A single contact angle, fitted to all pairs, does better, at 0.60. Pairs that reacted in the laboratory were left out, though some are allowed here, such as Ti on MgO. The angle was not scored, and the height and the barrier are unchecked. Three pairs that were found later, on Y₂O₃ and BaTiO₃, were missed by 0.4 to 0.6 J/m², and leave those figures nearly as they are. Only 16 of the listed crystals were compared, so the rest are unchecked, as are films of Sb, Bi and compounds.", "properties": {"work of adhesion": {"bar": "missed, with an error in a change of 0.73 J/m² where at most 0.45 was allowed, and 73% of signs right where 80% were needed", "least_change_taken_as_resolved": "0.8 J/m²"}}, "failed": {"a work of adhesion's change between two substrates": "an error in a change of 0.68 J/m², against a bar of 0.45 and 0.60 for predicting no change"}}, "work_of_adhesion_J_per_m2": 0.32, "work_to_part_J_per_m2": 0.32, "work_to_part_before_sides_relax_J_per_m2": 0.32, "work_to_part_by_PET_MAD_J_per_m2": 0.19, "given_back_as_sides_relax_J_per_m2": {"film": 0.0, "ceramic": 0.0}, "contact_angle_degrees": 138, "metal_surface_energy_J_per_m2": 1.24, "ceramic_surface_energy_mean_of_both_faces_J_per_m2": 0.79, "first_layer_above_highest_ceramic_atom_angstrom": 3.08, "first_layer_to_nearest_ceramic_atom": {"Ag–O": {"least_angstrom": 3.07, "mean_angstrom": 3.29, "film_atoms": 17, "film_atoms_near_the_least": 14, "near_means_within_angstrom": 0.35}, "Ag–Si": {"least_angstrom": 3.85, "mean_angstrom": 3.98, "film_atoms": 17, "film_atoms_near_the_least": 17, "near_means_within_angstrom": 0.35}}, "in_the_top_angstrom_of_a_cell_of_the_bare_face": "3 O and 2 Si", "area_angstrom2": 123.4, "film_principal_strains": [0.0636, -0.0512], "angle_as_laid_between_film_shortest_in_plane_bond_and_face_shortest_repeat_degrees": 24.5, "k_mesh": [5, 1, 1], "electron_barrier_with_HSE06_edges_eV": 2.24, "ceramic_HSE06_gap_on_its_mesh_eV": 7.91, "barrier_range_over_the_middle_atoms_eV": 0.13, "barrier_definition": "The bulk's HSE06 conduction edge, lined up on the electrostatic potential at the slab's middle atoms, less the slab's r²SCAN+rVV10 Fermi level. The range is the span of those atoms' line-ups. That span is between single sites of a thin, relaxed slab, and isn't the mean's error. In 173 test designs the innermost atoms alone moved the mean by at most about 0.25 eV.", "structure_relaxed_by_PET_MAD": {"cell_angstrom": [[-2.436, 4.22, 0.0], [-21.928, -12.66, 0.0], [0.0, 0.0, 34.758]], "elements": ["O", "O", "O", "O", "O", "O", "Si", "Si", "Si", "Si", "Si", "Si", "O", "O", "O", "O", "O", "O", "O", "O", "O", "O", "O", "O", "Si", "Si", "Si", "Si", "Si", "Si", "O", "O", "O", "O", "O", "O", "O", "O", "O", "O", "O", "O", "Si", "Si", "Si", "Si", "Si", "Si", "O", "O", "O", "O", "O", "O", "O", "O", "O", "O", "O", "O", "Si", "Si", "Si", "Si", "Si", "Si", "O", "O", "O", "O", "O", "O", "O", "O", "O", "O", "O", "O", "Si", "Si", "Si", "Si", "Si", "Si", "O", "O", "O", "O", "O", "O", "O", "O", "O", "O", "O", "O", "Si", "Si", "Si", "Si", "Si", "Si", "O", "O", "O", "O", "O", "O", "O", "O", "O", "O", "O", "O", "Si", "Si", "Si", "Si", "Si", "Si", "O", "O", "O", "O", "O", "O", "O", "O", "O", "O", "O", "O", "Si", "Si", "Si", "Si", "Si", "Si", "O", "O", "O", "O", "O", "O", "O", "O", "O", "O", "O", "O", "Si", "Si", "Si", "Si", "Si", "Si", "O", "O", "O", "O", "O", "O", "Ag", "Ag", "Ag", "Ag", "Ag", "Ag", "Ag", "Ag", "Ag", "Ag", "Ag", "Ag", "Ag", "Ag", "Ag", "Ag", "Ag", "Ag", "Ag", "Ag", "Ag", "Ag", "Ag", "Ag", "Ag", "Ag", "Ag", "Ag", "Ag", "Ag", "Ag", "Ag", "Ag", "Ag", "Ag", "Ag", "Ag", "Ag", "Ag", "Ag", "Ag", "Ag", "Ag", "Ag", "Ag", "Ag", "Ag", "Ag", "Ag", "Ag", "Ag", "Ag", "Ag", "Ag", "Ag", "Ag", "Ag", "Ag", "Ag", "Ag", "Ag", "Ag", "Ag", "Ag", "Ag", "Ag", "Ag", "Ag"], "positions_angstrom": [[-17.644, -6.153, 5.584], [-20.081, -10.373, 5.584], [-10.335, -1.933, 5.584], [-12.771, -6.153, 5.584], [-3.026, 2.287, 5.584], [-5.462, -1.933, 5.584], [-15.798, -8.987, 6.124], [-20.67, -8.987, 6.124], [-8.488, -4.767, 6.124], [-13.361, -4.767, 6.124], [-1.179, -0.547, 6.124], [-6.052, -0.547, 6.124], [-19.707, -7.763, 5.731], [-22.144, -11.983, 5.731], [-12.398, -3.543, 5.731], [-14.834, -7.763, 5.731], [-5.089, 0.677, 5.731], [-7.525, -3.543, 5.731], [-17.26, -8.72, 5.5], [-22.133, -8.72, 5.5], [-9.951, -4.5, 5.5], [-14.824, -4.5, 5.5], [-2.642, -0.28, 5.5], [-7.515, -0.28, 5.5], [-18.173, -7.563, 6.151], [-20.609, -11.783, 6.151], [-10.864, -3.343, 6.151], [-13.3, -7.563, 6.151], [-3.554, 0.877, 6.151], [-5.991, -3.343, 6.151], [-15.942, -9.103, 7.738], [-20.815, -9.103, 7.738], [-8.633, -4.883, 7.738], [-13.506, -4.883, 7.738], [-1.324, -0.663, 7.738], [-6.196, -0.663, 7.738], [-18.041, -7.615, 7.778], [-22.914, -7.615, 7.778], [-10.732, -3.395, 7.778], [-15.604, -3.395, 7.778], [-3.422, 0.825, 7.778], [-8.295, 0.825, 7.778], [-17.121, -8.571, 8.711], [-21.994, -8.571, 8.711], [-9.812, -4.351, 8.711], [-14.684, -4.351, 8.711], [-2.503, -0.132, 8.711], [-7.375, -0.132, 8.711], [-18.084, -9.734, 9.27], [-22.957, -9.734, 9.27], [-10.775, -5.514, 9.27], [-15.648, -5.514, 9.27], [-3.466, -1.294, 9.27], [-8.338, -1.294, 9.27], [-16.415, -7.883, 9.984], [-21.288, -7.883, 9.984], [-9.106, -3.663, 9.984], [-13.979, -3.663, 9.984], [-1.797, 0.557, 9.984], [-6.67, 0.557, 9.984], [-15.756, -6.518, 10.525], [-20.629, -6.518, 10.525], [-8.447, -2.298, 10.525], [-13.32, -2.298, 10.525], [-1.138, 1.922, 10.525], [-6.011, 1.922, 10.525], [-19.15, -6.737, 11.128], [-21.586, -10.957, 11.128], [-11.841, -2.517, 11.128], [-14.277, -6.737, 11.128], [-4.532, 1.703, 11.128], [-6.968, -2.517, 11.128], [-16.706, -5.953, 11.708], [-19.142, -10.173, 11.708], [-9.397, -1.733, 11.708], [-11.833, -5.953, 11.708], [-2.087, 2.487, 11.708], [-4.524, -1.733, 11.708], [-18.186, -6.179, 12.306], [-20.622, -10.398, 12.306], [-10.876, -1.959, 12.306], [-13.313, -6.179, 12.306], [-3.567, 2.261, 12.306], [-6.004, -1.959, 12.306], [-16.246, -9.004, 12.959], [-21.117, -9.001, 12.953], [-8.942, -4.781, 12.946], [-13.812, -4.784, 12.957], [-1.626, -0.557, 12.943], [-6.503, -0.556, 12.937], [-18.172, -7.296, 13.492], [-20.606, -11.513, 13.495], [-10.868, -3.071, 13.493], [-13.303, -7.296, 13.49], [-3.552, 1.15, 13.496], [-5.992, -3.067, 13.496], [-17.234, -8.449, 14.104], [-22.104, -8.45, 14.101], [-9.931, -4.232, 14.091], [-14.803, -4.23, 14.1], [-2.613, -0.011, 14.093], [-7.491, -0.012, 14.086], [-18.083, -9.691, 14.696], [-22.95, -9.696, 14.687], [-10.791, -5.472, 14.669], [-15.657, -5.47, 14.687], [-3.462, -1.261, 14.666], [-8.349, -1.258, 14.653], [-16.453, -7.838, 15.39], [-21.315, -7.844, 15.385], [-9.141, -3.63, 15.374], [-14.023, -3.62, 15.386], [-1.819, 0.587, 15.376], [-6.694, 0.582, 15.369], [-15.92, -6.43, 15.937], [-20.782, -6.439, 15.94], [-8.61, -2.215, 15.904], [-13.49, -2.207, 15.922], [-1.285, 1.993, 15.928], [-6.16, 1.992, 15.91], [-19.512, -6.777, 16.912], [-21.941, -11.003, 16.9], [-12.217, -2.534, 16.889], [-14.649, -6.764, 16.907], [-4.886, 1.664, 16.878], [-7.333, -2.534, 16.869], [-16.957, -5.675, 16.945], [-19.387, -9.911, 16.948], [-9.656, -1.461, 16.9], [-12.092, -5.669, 16.925], [-2.33, 2.738, 16.932], [-4.772, -1.479, 16.908], [-19.395, -6.858, 18.522], [-21.83, -11.096, 18.51], [-12.095, -2.603, 18.498], [-14.527, -6.834, 18.516], [-4.777, 1.568, 18.488], [-7.219, -2.622, 18.478], [-20.845, -6.631, 19.208], [-1.356, 1.788, 19.189], [-13.54, -2.366, 19.191], [-15.974, -6.602, 19.21], [-6.232, 1.792, 19.162], [-8.67, -2.393, 19.158], [-18.82, -8.286, 18.986], [-23.685, -8.303, 18.968], [-11.516, -4.029, 18.956], [-16.388, -4.041, 18.981], [-4.188, 0.143, 18.94], [-9.068, 0.172, 18.928], [-19.378, -9.732, 18.547], [-2.321, 2.912, 18.532], [-12.074, -5.474, 18.522], [-16.945, -5.487, 18.543], [-4.756, -1.3, 18.507], [-9.634, -1.271, 18.498], [-20.869, -9.943, 19.11], [-3.814, 2.716, 19.092], [-13.564, -5.674, 19.091], [-18.435, -5.699, 19.108], [-6.249, -1.478, 19.072], [-11.124, -1.45, 19.07], [-20.826, -7.062, 22.161], [-20.823, -4.09, 22.183], [-18.386, -5.34, 22.178], [-23.262, -8.785, 22.188], [-23.265, -5.815, 22.18], [-25.702, -10.53, 22.193], [-25.704, -7.55, 22.172], [-28.133, -12.281, 22.186], [-28.135, -9.292, 22.2], [-30.554, -14.034, 22.196], [-30.559, -11.047, 22.209], [-35.42, -11.569, 22.2], [-32.99, -12.802, 22.187], [-37.866, -13.302, 22.182], [-35.423, -14.546, 22.171], [-40.308, -15.028, 22.159], [-37.869, -16.28, 22.188], [-21.577, -5.544, 24.539], [-19.143, -6.787, 24.54], [-19.139, -3.808, 24.535], [-24.012, -7.27, 24.543], [-21.573, -8.513, 24.538], [-26.444, -9.002, 24.546], [-24.01, -10.25, 24.544], [-28.882, -10.75, 24.555], [-28.884, -7.766, 24.548], [-31.32, -12.499, 24.55], [-31.318, -9.509, 24.552], [-33.758, -14.242, 24.544], [-33.754, -11.26, 24.552], [-36.194, -15.979, 24.54], [-36.196, -13.007, 24.543], [-38.634, -17.72, 24.539], [-38.635, -14.74, 24.539], [-22.335, -4.026, 26.905], [-19.898, -5.267, 26.905], [-17.462, -6.508, 26.905], [-24.771, -5.763, 26.905], [-22.335, -7.004, 26.905], [-27.208, -7.501, 26.905], [-24.771, -8.742, 26.905], [-29.644, -9.238, 26.905], [-27.208, -10.48, 26.905], [-32.08, -10.976, 26.905], [-29.644, -12.217, 26.905], [-34.517, -12.714, 26.905], [-32.08, -13.955, 26.905], [-36.953, -14.451, 26.905], [-34.517, -15.692, 26.905], [-39.39, -16.189, 26.905], [-36.953, -17.43, 26.905], [-20.71, -6.839, 29.258], [-20.71, -3.86, 29.258], [-18.274, -5.101, 29.258], [-23.147, -8.576, 29.258], [-23.147, -5.598, 29.258], [-25.583, -10.314, 29.258], [-25.583, -7.335, 29.258], [-28.02, -12.052, 29.258], [-28.02, -9.073, 29.258], [-30.456, -13.789, 29.258], [-30.456, -10.81, 29.258], [-35.329, -11.307, 29.258], [-32.892, -12.548, 29.258], [-37.765, -13.045, 29.258], [-35.329, -14.286, 29.258], [-40.202, -14.782, 29.258], [-37.765, -16.023, 29.258]]}, "structure_relaxed_by_DFT": {"cell_angstrom": [[-2.436, 4.22, 0.0], [-21.928, -12.66, 0.0], [0.0, 0.0, 34.758]], "elements": ["O", "O", "O", "O", "O", "O", "Si", "Si", "Si", "Si", "Si", "Si", "O", "O", "O", "O", "O", "O", "O", "O", "O", "O", "O", "O", "Si", "Si", "Si", "Si", "Si", "Si", "O", "O", "O", "O", "O", "O", "O", "O", "O", "O", "O", "O", "Si", "Si", "Si", "Si", "Si", "Si", "O", "O", "O", "O", "O", "O", "O", "O", "O", "O", "O", "O", "Si", "Si", "Si", "Si", "Si", "Si", "O", "O", "O", "O", "O", "O", "O", "O", "O", "O", "O", "O", "Si", "Si", "Si", "Si", "Si", "Si", "O", "O", "O", "O", "O", "O", "O", "O", "O", "O", "O", "O", "Si", "Si", "Si", "Si", "Si", "Si", "O", "O", "O", "O", "O", "O", "O", "O", "O", "O", "O", "O", "Si", "Si", "Si", "Si", "Si", "Si", "O", "O", "O", "O", "O", "O", "O", "O", "O", "O", "O", "O", "Si", "Si", "Si", "Si", "Si", "Si", "O", "O", "O", "O", "O", "O", "O", "O", "O", "O", "O", "O", "Si", "Si", "Si", "Si", "Si", "Si", "O", "O", "O", "O", "O", "O", "Ag", "Ag", "Ag", "Ag", "Ag", "Ag", "Ag", "Ag", "Ag", "Ag", "Ag", "Ag", "Ag", "Ag", "Ag", "Ag", "Ag", "Ag", "Ag", "Ag", "Ag", "Ag", "Ag", "Ag", "Ag", "Ag", "Ag", "Ag", "Ag", "Ag", "Ag", "Ag", "Ag", "Ag", "Ag", "Ag", "Ag", "Ag", "Ag", "Ag", "Ag", "Ag", "Ag", "Ag", "Ag", "Ag", "Ag", "Ag", "Ag", "Ag", "Ag", "Ag", "Ag", "Ag", "Ag", "Ag", "Ag", "Ag", "Ag", "Ag", "Ag", "Ag", "Ag", "Ag", "Ag", "Ag", "Ag", "Ag"], "positions_angstrom": [[-17.644, -6.153, 5.584], [-20.081, -10.373, 5.584], [-10.335, -1.933, 5.584], [-12.771, -6.153, 5.584], [-3.026, 2.287, 5.584], [-5.462, -1.933, 5.584], [-15.798, -8.987, 6.124], [-20.67, -8.987, 6.124], [-8.488, -4.767, 6.124], [-13.361, -4.767, 6.124], [-1.179, -0.547, 6.124], [-6.052, -0.547, 6.124], [-19.707, -7.763, 5.731], [-22.144, -11.983, 5.731], [-12.398, -3.543, 5.731], [-14.834, -7.763, 5.731], [-5.089, 0.677, 5.731], [-7.525, -3.543, 5.731], [-17.26, -8.72, 5.5], [-22.133, -8.72, 5.5], [-9.951, -4.5, 5.5], [-14.824, -4.5, 5.5], [-2.642, -0.28, 5.5], [-7.515, -0.28, 5.5], [-18.173, -7.563, 6.151], [-20.609, -11.783, 6.151], [-10.864, -3.343, 6.151], [-13.3, -7.563, 6.151], [-3.554, 0.877, 6.151], [-5.991, -3.343, 6.151], [-15.942, -9.103, 7.738], [-20.815, -9.103, 7.738], [-8.633, -4.883, 7.738], [-13.506, -4.883, 7.738], [-1.324, -0.663, 7.738], [-6.196, -0.663, 7.738], [-18.041, -7.615, 7.778], [-22.914, -7.615, 7.778], [-10.732, -3.395, 7.778], [-15.604, -3.395, 7.778], [-3.422, 0.825, 7.778], [-8.295, 0.825, 7.778], [-17.121, -8.571, 8.711], [-21.994, -8.571, 8.711], [-9.812, -4.351, 8.711], [-14.684, -4.351, 8.711], [-2.503, -0.132, 8.711], [-7.375, -0.132, 8.711], [-18.084, -9.734, 9.27], [-22.957, -9.734, 9.27], [-10.775, -5.514, 9.27], [-15.648, -5.514, 9.27], [-3.466, -1.294, 9.27], [-8.338, -1.294, 9.27], [-16.415, -7.883, 9.984], [-21.288, -7.883, 9.984], [-9.106, -3.663, 9.984], [-13.979, -3.663, 9.984], [-1.797, 0.557, 9.984], [-6.67, 0.557, 9.984], [-15.756, -6.518, 10.525], [-20.629, -6.518, 10.525], [-8.447, -2.298, 10.525], [-13.32, -2.298, 10.525], [-1.138, 1.922, 10.525], [-6.011, 1.922, 10.525], [-19.15, -6.737, 11.128], [-21.586, -10.957, 11.128], [-11.841, -2.517, 11.128], [-14.277, -6.737, 11.128], [-4.532, 1.703, 11.128], [-6.968, -2.517, 11.128], [-16.706, -5.953, 11.708], [-19.142, -10.173, 11.708], [-9.397, -1.733, 11.708], [-11.833, -5.953, 11.708], [-2.087, 2.487, 11.708], [-4.524, -1.733, 11.708], [-18.186, -6.179, 12.306], [-20.622, -10.398, 12.306], [-10.876, -1.959, 12.306], [-13.313, -6.179, 12.306], [-3.567, 2.261, 12.306], [-6.004, -1.959, 12.306], [-16.242, -8.993, 12.931], [-21.114, -8.992, 12.928], [-8.935, -4.771, 12.924], [-13.807, -4.773, 12.929], [-1.624, -0.55, 12.924], [-6.498, -0.55, 12.921], [-18.178, -7.303, 13.475], [-20.613, -11.522, 13.476], [-10.871, -3.081, 13.475], [-13.308, -7.303, 13.474], [-3.558, 1.14, 13.477], [-5.997, -3.08, 13.477], [-17.238, -8.458, 14.091], [-22.109, -8.459, 14.09], [-9.932, -4.239, 14.085], [-14.804, -4.239, 14.088], [-2.618, -0.02, 14.086], [-7.493, -0.02, 14.083], [-18.083, -9.72, 14.628], [-22.953, -9.722, 14.625], [-10.783, -5.501, 14.613], [-15.653, -5.5, 14.622], [-3.465, -1.284, 14.616], [-8.344, -1.283, 14.609], [-16.452, -7.85, 15.362], [-21.319, -7.853, 15.36], [-9.142, -3.636, 15.354], [-14.019, -3.631, 15.359], [-1.825, 0.582, 15.355], [-6.7, 0.58, 15.352], [-15.909, -6.435, 15.906], [-20.775, -6.441, 15.908], [-8.6, -2.219, 15.893], [-13.476, -2.214, 15.898], [-1.281, 1.994, 15.904], [-6.157, 1.995, 15.896], [-19.488, -6.766, 16.842], [-21.92, -10.99, 16.837], [-12.187, -2.532, 16.829], [-14.621, -6.757, 16.838], [-4.868, 1.676, 16.827], [-7.31, -2.534, 16.823], [-16.947, -5.661, 16.878], [-19.378, -9.891, 16.882], [-9.642, -1.446, 16.86], [-12.078, -5.659, 16.867], [-2.323, 2.761, 16.875], [-4.764, -1.457, 16.864], [-19.374, -6.843, 18.466], [-21.809, -11.074, 18.462], [-12.071, -2.604, 18.453], [-14.505, -6.828, 18.462], [-4.757, 1.59, 18.452], [-7.197, -2.614, 18.448], [-20.837, -6.636, 19.115], [-1.346, 1.792, 19.106], [-13.532, -2.393, 19.104], [-15.966, -6.619, 19.113], [-6.221, 1.797, 19.096], [-8.66, -2.404, 19.094], [-18.776, -8.27, 18.894], [-23.645, -8.28, 18.886], [-11.47, -4.03, 18.876], [-16.343, -4.035, 18.889], [-4.153, 0.164, 18.872], [-9.03, 0.18, 18.866], [-19.358, -9.714, 18.495], [-2.302, 2.936, 18.489], [-12.054, -5.473, 18.479], [-16.925, -5.479, 18.49], [-4.74, -1.278, 18.477], [-9.616, -1.262, 18.472], [-20.86, -9.9, 19.024], [-3.804, 2.759, 19.017], [-13.554, -5.651, 19.012], [-18.426, -5.665, 19.021], [-6.242, -1.446, 19.007], [-11.118, -1.431, 19.005], [-20.842, -7.053, 22.182], [-20.84, -4.077, 22.188], [-18.403, -5.323, 22.186], [-23.276, -8.778, 22.192], [-23.278, -5.804, 22.191], [-25.711, -10.521, 22.197], [-25.714, -7.543, 22.183], [-28.145, -12.27, 22.186], [-28.145, -9.28, 22.198], [-30.577, -14.014, 22.199], [-30.579, -11.034, 22.202], [-35.451, -11.546, 22.199], [-33.014, -12.781, 22.187], [-37.889, -13.28, 22.185], [-35.451, -14.522, 22.193], [-40.329, -15.012, 22.186], [-37.891, -16.259, 22.191], [-21.59, -5.542, 24.519], [-19.155, -6.784, 24.518], [-19.154, -3.808, 24.52], [-24.027, -7.274, 24.519], [-21.589, -8.516, 24.521], [-26.46, -9.009, 24.522], [-24.024, -10.253, 24.52], [-28.896, -10.753, 24.522], [-28.898, -7.771, 24.522], [-31.335, -12.496, 24.522], [-31.332, -9.511, 24.523], [-33.77, -14.236, 24.52], [-33.77, -11.257, 24.522], [-36.208, -15.976, 24.52], [-36.209, -12.999, 24.521], [-38.646, -17.713, 24.519], [-38.645, -14.734, 24.518], [-22.328, -4.036, 26.848], [-19.892, -5.278, 26.848], [-17.455, -6.519, 26.848], [-24.764, -5.774, 26.848], [-22.328, -7.015, 26.848], [-27.201, -7.512, 26.848], [-24.764, -8.753, 26.848], [-29.637, -9.249, 26.848], [-27.201, -10.49, 26.848], [-32.074, -10.987, 26.848], [-29.637, -12.228, 26.848], [-34.51, -12.724, 26.848], [-32.074, -13.966, 26.848], [-36.946, -14.462, 26.848], [-34.51, -15.703, 26.848], [-39.383, -16.2, 26.848], [-36.946, -17.441, 26.848], [-20.704, -6.85, 29.201], [-20.704, -3.871, 29.201], [-18.267, -5.112, 29.201], [-23.14, -8.587, 29.201], [-23.14, -5.608, 29.201], [-25.576, -10.325, 29.201], [-25.576, -7.346, 29.201], [-28.013, -12.062, 29.201], [-28.013, -9.084, 29.201], [-30.449, -13.8, 29.201], [-30.449, -10.821, 29.201], [-35.322, -11.318, 29.201], [-32.886, -12.559, 29.201], [-37.758, -13.055, 29.201], [-35.322, -14.297, 29.201], [-40.195, -14.793, 29.201], [-37.758, -16.034, 29.201]]}, "run_times": ["search of a film's placings with PET-MAD (230 atoms): 125 s on 16 vCPUs (Intel Xeon).", "r²SCAN+rVV10 relaxation of a slab, 5 runs (68 to 230 atoms): 128 to 567 s each on 16 vCPUs (AMD EPYC, Intel Xeon).", "r²SCAN+rVV10 relaxation of a joined cell (230 atoms): 248 s on 32 vCPUs (AMD EPYC).", "r²SCAN+rVV10 relaxation of a bare slab, 2 runs (162 atoms): 115 to 177 s each on 16 vCPUs (AMD EPYC).", "r²SCAN+rVV10 relaxation of a bare film in the DFT code, 2 runs (68 atoms): 141 to 200 s each on 16 vCPUs (AMD EPYC).", "r²SCAN+rVV10 single point of a crystal (9 atoms): 11 s on 16 vCPUs (Intel Xeon).", "HSE06 single point of a crystal (9 atoms): 10 s on 16 vCPUs (AMD EPYC).", "r²SCAN+rVV10 single point of a joined cell (230 atoms): 110 s on 32 vCPUs (Intel Xeon)."]}